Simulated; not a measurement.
{"formula": "Ba2Sr3As4", "space_group": "P2_1/c", "property": "point defect", "of": {"defect": "Sn on As's site", "site": ["As", "4e", 0.003, 0.1085, 0.6097]}, "method": {"name": "r²SCAN+rVV10 supercell at one k-point, searched from several starting structures in PBEsol, corrected for its size, and set against HSE06's band edges", "program": "VASP 6.6.1, with our DFT code for the band edges and the permittivity, and pydefect 0.10.1 for the correction", "known_error": "Twenty-four acceptors' levels were 0.26 eV from measured ones on average, and mostly too deep; formation energies were 0.5 eV off for Schottky and Frenkel pairs, nearly all in halides, and a like calculation of neutral oxygen vacancies was 0.8 eV off."}, "notes": ["Only the nearest neighbours are listed, so longer bonds may be left out."], "caution": "Some of these results are doubtful; see the notes after them.", "values": {"host_band_gap_eV": 1.29, "stable_charges": null, "transition_levels": [{"charges": "0/-1", "above_valence_band_eV": null, "below_conduction_band_eV": null}], "formation_energy_with_fermi_level_at_valence_band_top_eV": {"0": null, "-1": 1.01}, "formation_energy_with_fermi_level_in_mid_gap_eV": 0.36, "growth_for_these_energies": {"favours_the_defect": "most", "chemical_potentials_from_elements_at_0_K_eV": {"Sn": -0.59, "As": -1.66}, "in_equilibrium_with": ["solid Sr₄As₃ from the Materials Project", "solid BaSn from the Materials Project", "solid BaSr₂As₂ (structure by analogy)"]}}, "structure": {"cell": {"a": 8.911, "b": 8.352, "c": 8.284, "beta": 114.13}, "sites": [["Ba", "4e", 0.3058, 0.1785, 0.4529], ["Sr", "2a", 0, 0, 0], ["Sr", "4e", 0.2854, 0.6516, 0.288], ["As", "4e", 0.003, 0.1085, 0.6097], ["As", "4e", 0.3954, 0.5349, 0.6785]], "relaxed_in": "r²SCAN+rVV10", "starting_structure": "a guess, made by putting other elements into another crystal's structure, and relaxing or resizing it with learned potentials"}, "ground_state": {"method": "r²SCAN+rVV10", "program": "our DFT code", "energy_above_hull_meV_per_atom": 0, "magnetic_order": "none"}, "notes_on_the_results": {"notes": ["Charges from +3 to −1 were calculated, in a supercell of 54 atoms whose images lie 11.8 Å apart. There, at one k-point, VASP relaxed 14 defect structures with PBEsol, and then, with r²SCAN+rVV10, the best at each charge that the defect held. A relaxation stops, often at its first step in the second functional, once it is predicted to gain under 4 meV more in the first or 8 meV in the second, and that gain is counted. One that runs out of steps may have up to 50 meV left. The size correction (after Kumagai and Oba) uses a static permittivity of 18 to 21 by axis. Of two sites it is on the one that is lowest at a charge of −1, by 1.16 eV in PBEsol. Its other charges were started only there, and on another site its levels may differ.", "Aligned by the mean electrostatic potential, HSE06's valence-band top lies 0.22 eV below r²SCAN+rVV10's, and its conduction-band bottom 0.16 eV above r²SCAN+rVV10's, whose gap is 0.91 eV with the supercell's settings. Unless it is said below, a deep level stays put while those edges move, so its depth changes by that edge's shift.", "The level (0/−1) isn't settled: at a charge of 0, its hole might trap itself in so polar a crystal, and no distortion that would trap it was calculated. Whatever that state's energy, the charges +1 and −1 cross 0.36 eV above the valence-band top and 0.93 eV below the conduction-band bottom, so the acceptor level is at least that deep.", "At a charge of −1, it has 1 As at 2.75 Å and 2 Sr at 3.26 to 3.29 Å, where As had 1 As at 2.55 Å and 2 Sr at 3.19 to 3.27 Å. At a charge of +1, it has 1 As at 2.69 Å, where As had 1 As at 2.55 Å.", "At a charge of +3 it or the atoms near it can rearrange, but the best such structure that was found misses being stable by 0.55 eV where it comes nearest: it has 2 As at 2.69 to 2.99 Å, where As had 1 As at 2.55 Å, and lies 0.8 Å off the site, and one As atom has moved 0.8 Å towards the defect's site.", "These further numbers aren't settled. A state at a charge of 0 isn't counted, since a carrier might trap itself more deeply. If it is counted, then by r²SCAN+rVV10's own states, at +3, +2, +1, 0 and −1, (+1/0) lies 0.09 eV above the valence-band top, and (0/−1) lies 0.63 eV above the valence-band top.", "Whether a charge more positive than 0 is stable isn't known, since that turns on an energy that this method can't give.", "These numbers aren't settled, and are only for information. The charges that came out stable are +1 and −1. With the Fermi level at the valence-band top, the formation energy came out at 0.84 eV at a charge of +3, 0.56 eV at +2, 0.29 eV at +1 and 0.97 eV or less at 0. A bound isn't a run's energy, but that of the next charge with a weakly bound carrier added. Counted from the valence-band top, the runs put the level (+1/−1) at 0.36 eV.", "With the Fermi level less than 0.28 eV below the conduction-band bottom its energy is below zero, so it would form until it had pushed the Fermi level back.", "The remaining notes are on the crystal's structure and ground state.", "At its size, the gap in r²SCAN+rVV10 is typically 20 to 40% too narrow, by our tests, and can be under half the real one."]}, "run_times": {"this_property": ["Our DFT code, r²SCAN single point (18 atoms, 16 k-points): 13 s on 4 vCPUs (Intel Xeon).", "Our DFT code, r²SCAN single point (18 atoms, 72 k-points): 20 s on 16 vCPUs (Intel Xeon).", "Our DFT code, r²SCAN single point with band energies, 4 runs (18 atoms, 16 k-points): from 10 s (bands at 20 k-points) to 20 s (bands at 55 k-points) on 16 vCPUs (Intel Xeon), summing to 61 s.", "Our DFT code, r²SCAN single point with band energies, 3 runs (18 atoms): from 24 s (16 k-points, bands at 5 k-points) to 43 s (36 k-points, bands at 4 k-points) on 4 vCPUs (Intel Xeon), summing to 92 s.", "Our DFT code, HSE06 single point with band energies (18 atoms, 36 k-points, bands at 7 k-points): 10 min on 32 vCPUs (Intel Xeon).", "Our DFT code, r²SCAN DFPT Γ-point phonons, permittivity and Born charges with their ground state (18 atoms, 40 k-points, 192-point k-mesh for the field's response in a reduced basis): 27 min on 16 vCPUs (Intel Xeon).", "pydefect, finite-size charge corrections, 16 runs: 2 to 3 s each on 4 vCPUs (AMD EPYC), summing to 34 s.", "Its runs, timed or not, include those on the perfect crystal, and any on an element, but not those behind its hull of competing phases."]}}